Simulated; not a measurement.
{"formula": "AgHg2InBr4", "space_group": "P1", "property": "effective masses", "method": {"name": "r²SCAN+rVV10 without spin–orbit coupling or phonons, as the bare bands' conductivity masses, averaged over each edge's carriers at 300 K", "program": "The DFT code and BoltzTraP2 26.3.1", "known_error": "In our tests against HSE06 with spin–orbit coupling, r²SCAN's mean masses were 8% off for the electrons of 12 semiconductors and 13% off for the holes of nine, which were mostly too light."}, "notes": ["A carrier's mass is the harmonic mean over directions.", "The distance to the next band is the least at one k-point, among the states within 0.1 eV of the edge.", "Spin–orbit coupling on its heavy atoms can change the masses markedly.", "Coordinates of k are in the reciprocal axes of the conventional cell.", "The remaining notes are on the crystal's structure and ground state.", "r²SCAN+rVV10 puts Cu's and Ag's filled d levels too high, so such a compound's gap is typically 1 to 2 eV too narrow, and can close."], "caution": "The crystal's structure or ground state is in some doubt; see the notes after the results.", "structure": {"cell": {"a": 6.316, "b": 7.045, "c": 7.138, "alpha": 94.42, "beta": 116.46, "gamma": 112.22}, "sites": [["Ag", "1a", 0, 0, 0], ["Hg", "1a", 0.5011, 0.1594, 0.3756], ["Hg", "1a", 0.9115, 0.2591, 0.2334], ["In", "1a", 0.3511, 0.5715, -0.0848], ["Br", "1a", 0.2178, 0.1818, 0.7582], ["Br", "1a", 0.4517, 0.7853, 0.6691], ["Br", "1a", 0.7315, 0.7034, 0.299], ["Br", "1a", 0.9386, 0.5823, 0.8796]], "relaxed_in": "r²SCAN+rVV10", "starting_structure": "a calculated one from the Alexandria database"}, "values": {"electron_mass_mₑ": 0.72, "electron_masses_by_direction_mₑ": {"at 16° from [111]": 0.55, "at 15° from c": 0.83, "at 20° from [1−10]": 0.9}, "electron_mass_within_layers_mₑ": 0.74, "electron_density_of_states_mass_mₑ": 1.0, "effective_density_of_conduction_states_at_300_K_per_cm3": 2.6e+19, "conduction_bottom_at": "near k = (0.07, −0.02, 0.44)", "distance_to_the_next_conduction_band_eV": 0.61, "hole_mass_mₑ": 0.55, "hole_masses_by_direction_mₑ": {"at 4° from a": 0.3, "at 9° from [111]": 0.53, "at 8° from [01−1]": 6.0}, "hole_mass_within_layers_mₑ": 0.46, "hole_density_of_states_mass_mₑ": 0.98, "effective_density_of_valence_states_at_300_K_per_cm3": 2.4e+19, "valence_top_at": "zone-boundary point k = (0, 0, 0.5)", "distance_to_the_next_valence_band_eV": 1.55}, "ground_state": {"method": "r²SCAN+rVV10", "program": "dft", "energy_above_hull_meV_per_atom": 97, "magnetic_order": "none"}, "notes_on_the_results": {"notes": ["The remaining notes are on the crystal's structure and ground state.", "The crystal's relaxation moved far from the starting structure."]}, "run_times": {"this_property": ["r²SCAN+rVV10 single point with band energies, 5 runs (8 atoms, 48 k-points): from 20 s (bands at 273 k-points) to 30 s (bands at 122 k-points) on 16 vCPUs (Intel Xeon), summing to 2.0 min.", "r²SCAN+rVV10 single point with band energies (8 atoms, 48 k-points, bands at 1 k-point): 17 s on 4 vCPUs (Intel Xeon).", "BoltzTraP2, band interpolation and Boltzmann transport (8 atoms, 3 bands, 615 irreducible k-points): 10 s on 4 vCPUs (Intel Xeon).", "Together these used 34 vCPU-minutes."]}}